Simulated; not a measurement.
{"formula": "Ba2Ir2Sn2B", "space_group": "C2/m", "property": "Mössbauer parameters", "of": {"nucleus": "193Ir"}, "method": {"name": "r²SCAN", "program": "dft", "known_error": "These runs use's own PAW data, which differ from the ground state's."}, "notes": ["Spin–orbit coupling is left out, which can move the gradients at and beside Ir and Sn. In our tests it moved some heavy elements' by next to nothing, and Bi's in Bi₂Se₃ by over half."], "structure": {"cell": {"a": 12.438, "b": 4.611, "c": 8.152, "beta": 128.24}, "sites": [["Ba", "4i", 0.4429, 0, 0.6972], ["Ir", "4i", 0.1803, 0, 0.072], ["Sn", "4i", 0.1907, 0, 0.7573], ["B", "2a", 0, 0, 0]], "relaxed_in": "r²SCAN", "starting_structure": "a guess, made by putting other elements into another crystal's structure, and relaxing or resizing it with learned potentials"}, "values": {"sites": {"Ir": {"isomer_shift_mm_per_s": 0.81, "quadrupole_splitting_mm_per_s": 0.72, "Vzz_1e21_V_per_m2": 4.63, "asymmetry": 0.23, "Vzz_axis": "along c"}}}, "ground_state": {"method": "r²SCAN", "program": "dft", "energy_above_hull_meV_per_atom": 0, "magnetic_order": "none"}, "notes_on_the_results": {"notes": ["The parameters are for atoms at rest. Velocities are for the γ ray of 73 keV. The splitting has the sign of eQVzz, for the ground level's tabulated quadrupole moment Q of +751 mb (Stone, IAEA, INDC(NDS)-0833, 2021).", "By Löwdin's projections in the DFT code, Ir's d orbitals hold 8.04 electrons, and dxy + dx²−y² − (dxz + dyz)/2 − dz² is 0.00, with z along the axis of Vzz. These counts move charge from anions to cations, so they compare only between sites with like neighbours, and to about 0.03 electron. A positive imbalance makes Vzz more positive, but uneven p orbitals, which aren't counted, often outweigh it.", "The isomer shift is against Ir metal, from the density at the nucleus by a straight line that is fitted to the measured shifts of 7 sites. So few sites make the known error itself unsure, and five of them are complex ions, which we calculated in salts of our own choice."]}, "run_times": {"this_property": ["r²SCAN single point with electric field gradients (7 atoms, 2,160 k-points): 44 s on 16 vCPUs (Intel Xeon).", "r²SCAN single point with electric field gradients on a coarser k-mesh as a check (7 atoms, 1,080 k-points): 1.9 min on 4 vCPUs (Intel Xeon).", "r²SCAN single point (7 atoms, 480 k-points): 11 s on 16 vCPUs (AMD EPYC).", "Together these used 22 vCPU-minutes."]}}